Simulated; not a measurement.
{"material": "amorphous SiO₂", "defect": "Pd in place of Si", "method": "These results are calculated by density functional theory, in the hybrid HSE06 unless a key names another functional. The film is modelled by 6 periodic cells, with no surface, which were chosen from 12 for a low energy, a wide gap and few dangling bonds. First the learned potential PET-MAD-S 1.6 quenched them from the melt at about 80 K/ps, with springs to keep hot anions from pairing. r²SCAN then aged each by keeping whichever of over 100 local disturbances lowered it, and r²SCAN+rVV10 relaxed it to zero stress. Plain r²SCAN then relaxed its atoms once more. Each site is a random Si atom of a cell. The film only relaxes about the defect, and isn't melted or annealed with it, so an impurity that was there during growth may be bonded otherwise. Our plane-wave PAW DFT code relaxed each charge at fixed volume and spin, first in r²SCAN (500 eV) from distorted starts and from the neighbouring charges' structures, and then in HSE06 (450 eV) from the best of those, at the k-point (¼, ¼, ¼), with Γ too for the band edges. Spin–orbit coupling and zero-point motion are left out. Charged cells have Kumagai and Oba's correction, and vertical levels that of Gake et al., both in our own code, with the film's dielectric constants from perturbation theory in r²SCAN, at Γ in one to three of its cells.", "known_error": "In our tests, mostly on vacancies, H and main-group guests in oxides and nitrides, a site's thermodynamic level in HSE06 moved by 0.05 eV in VASP at the same structures (root mean square), by 0.2 in a cell four times as large, and by 0.2 with 60% more starts, which moved a mean of six sites by 0.1. Most hardly moved, and a few by 1 eV or more. Those starts moved HSE06's vertical levels by 0.4 eV, and formation energies in both HSE06 and r²SCAN by 0.2, apart from two sites in Si₃N₄. Where we compared them, HSE06's gaps of such cells lay from about 1.5 eV under measured ones (SiO₂ and AlN) to about 1 over (Nb₂O₅), so whether a level near an edge is in a real film's gap isn't settled.", "check_against_measurements": "In HSE06, eleven vertical levels in amorphous oxides were 0.9 eV from measured absorption, photoemission and detrapping energies (root mean square), which misses our bar of 0.6, though an absorption also has the attraction that these leave out. The error in a change was 1.2 eV, against 2.1 for predicting none. HSE06's thermodynamic levels in two silicate glasses failed against redox potentials in melts: under 80% of pairs were in order, and changes were worse than predicting none. A melt compensates each charge and these cells don't, and the errors follow the defect's charge, by about 1 eV for each unit.", "warnings": ["Some of these results are doubtful; see the notes after them."], "definitions": "A level is the Fermi level at which two relaxed charges are equal in energy, whatever barrier lies between them. A vertical level keeps the atoms of its first charge, and has no attraction between electron and hole. Each method's edges are its own highest filled and lowest empty levels of the same cell with nothing added. They can be tail states, and they and the film's own traps can lie on the miscoordinated atoms that a fast quench leaves. U is the level at which a charge gains an electron less that at which it loses one. It is given only at sites where every carrier is on or beside the defect, and the spin on the Pd changes in both steps with no bond between anions made or broken, so its mean needn't be the difference of the mean levels. A carrier counts as spread if under about half of it lies in a sphere of 15 atoms' volume. So small a cell can't hold a shallow, hydrogen-like state. A state with no unpaired electron is spin-restricted. Each method has its own state of each charge, which is the lowest that it found, except that one with a spread carrier has to be 0.7 eV lower to count, and one with a carrier trapped elsewhere 0.5 eV. Charges that weren't tried can be lower, as the film itself can trap further carriers. A bond is any contact within 0.45 Å of the covalent radii's sum that no third atom bridges at over 80°. Formation energies have the Fermi level at the method's own valence edge, and exchange atoms with fcc Pd and Si. They leave out what the glass itself gained, where undoing the defect shows a gain. If the Pd held all the change, its formal valence would be the charge plus 4. An atom's spin or share is that in its Voronoi cell.", "charges_tried": ["+1", "0", "−1", "−2"], "charges_left_out_as_too_large_for_the_cell": ["−3", "−4"], "site": "2 of 6", "place_angstrom": [2.64, 4.81, 10.9], "bonds_of_the_Si_that_was_there_in_r2scan": "O at 1.60, O at 1.61, O at 1.62, O at 1.63 Å", "the_host_cells_atoms_by_number_of_bonds_in_r2scan": {"O": {"2": 72}, "Si": {"4": 36}}, "structure_before_relaxing_made_from_the_r2scan_host": {"lattice_angstrom": [[11.727, 0.015, -0.007], [0.015, 11.403, 0.171], [-0.007, 0.171, 11.573]], "positions_angstrom": {"O1": [3.82, 2.45, 1.67], "O2": [4.86, 1.62, 11.24], "O3": [5.85, 9.45, 1.54], "O4": [7.17, 10.68, 3.38], "O5": [0.85, 3.22, 7.81], "O6": [8.36, 8.76, 2.03], "O7": [6.43, 3.31, 5.99], "O8": [9.11, 4.17, 11.43], "O9": [11.18, 3.27, 10.03], "O10": [3.22, 9.47, 1.35], "O11": [8.32, 3.77, 4.19], "O12": [1.16, 5.36, 11.24], "O13": [7.91, 1.78, 7.53], "O14": [8.79, 6.46, 0.84], "O15": [11.63, 5.28, 2.88], "O16": [5.78, 6.83, 11.23], "O17": [3.09, 5.37, 9.44], "O18": [7.32, 2.04, 10.7], "O19": [3.64, 5.29, 0.4], "O20": [8.17, 5.28, 6.36], "O21": [9.35, 11.15, 6.89], "O22": [2.46, 0.52, 0.26], "O23": [4.16, 6.84, 4.23], "O24": [1.59, 3.27, 2.78], "O25": [9.71, 1.6, 11.51], "O26": [4.35, 0.02, 2.32], "O27": [10.11, 4.2, 7.78], "O28": [1.82, 3.36, 5.32], "O29": [9.74, 2.1, 5.67], "O30": [3.39, 2.97, 7.4], "O31": [10.5, 1.63, 8.13], "O32": [2.71, 7.66, 7.98], "O33": [7.91, 6.12, 9.99], "O34": [2.26, 5.29, 6.94], "O35": [10.15, 9.5, 11.03], "O36": [11.37, 3.28, 1.02], "O37": [10.45, 6.17, 10.46], "O38": [9.48, 6.71, 3.33], "O39": [6.07, 1.78, 3.05], "O40": [0.41, 8.67, 6.94], "O41": [2.91, 10.07, 10.35], "O42": [8.49, 11.21, 10.05], "O43": [2.39, 10.21, 7.74], "O44": [5.48, 5.63, 2.1], "O45": [10.49, 5.0, 5.21], "O46": [3.56, 0.79, 8.89], "O47": [9.61, 8.83, 5.98], "O48": [8.69, 1.38, 3.32], "O49": [3.83, 4.37, 3.79], "O50": [10.86, 8.05, 1.54], "O51": [5.88, 4.16, 11.47], "O52": [2.65, 8.63, 5.55], "O53": [0.72, 6.24, 8.84], "O54": [0.58, 7.9, 10.9], "O55": [0.8, 9.96, 0.5], "O56": [4.88, 9.89, 8.46], "O57": [7.2, 9.56, 7.13], "O58": [11.51, 7.32, 4.8], "O59": [6.25, 5.4, 4.52], "O60": [7.83, 11.16, 0.94], "O61": [7.63, 8.71, 10.56], "O62": [7.03, 0.81, 5.27], "O63": [10.34, 6.71, 7.13], "O64": [10.8, 2.86, 3.47], "O65": [5.33, 1.24, 7.14], "O66": [3.54, 1.84, 4.09], "O67": [5.32, 2.93, 9.14], "O68": [4.46, 9.29, 3.81], "O69": [5.12, 8.33, 6.26], "O70": [9.31, 9.15, 8.58], "O71": [6.15, 7.63, 8.66], "O72": [2.7, 3.19, 10.94], "Si73": [8.33, 0.85, 11.11], "Si74": [0.28, 6.41, 10.38], "Si75": [0.06, 3.68, 2.53], "Si76": [5.88, 2.74, 10.65], "Si77": [4.47, 9.85, 2.3], "Si78": [10.8, 6.07, 4.03], "Si79": [5.82, 8.86, 7.63], "Si80": [11.47, 8.79, 0.22], "Si81": [9.37, 1.3, 7.03], "Si82": [6.67, 1.8, 6.49], "Si83": [3.46, 10.57, 8.91], "Si84": [10.33, 3.1, 11.4], "Si85": [8.88, 9.63, 10.06], "Si86": [6.84, 7.34, 10.1], "Si87": [11.11, 3.1, 8.43], "Si88": [3.4, 1.83, 0.23], "Si89": [8.82, 9.66, 7.13], "Si90": [2.02, 8.8, 7.04], "Si91": [7.33, 9.98, 1.93], "Si92": [4.92, 5.55, 3.63], "Si93": [2.36, 10.31, 0.25], "Si94": [4.12, 8.26, 4.99], "Si95": [10.93, 7.91, 6.2], "Si96": [4.49, 1.52, 2.82], "Si97": [7.23, 0.81, 3.68], "Si98": [7.3, 4.45, 5.26], "Si99": [9.41, 2.56, 4.17], "Si100": [9.04, 5.75, 11.09], "Si101": [2.69, 3.24, 3.97], "Si102": [2.24, 6.15, 8.3], "Si103": [4.38, 2.0, 8.19], "Si104": [9.36, 7.51, 1.93], "Si105": [5.25, 5.38, 0.51], "Si106": [9.77, 5.28, 6.65], "Si107": [2.07, 3.68, 6.87], "Pd108": [2.64, 4.81, 10.9]}}, "gap_in_hse06_ev": 7.51, "gap_in_r2scan_ev": 6.36, "levels": [{"charges": "+1/0", "above_valence_edge_in_hse06_ev": 0.65, "below_conduction_edge_in_hse06_ev": 6.86, "above_valence_edge_in_r2scan_ev": 0.24}, {"charges": "0/−1", "above_valence_edge_in_hse06_ev": 3.13, "below_conduction_edge_in_hse06_ev": 4.38, "above_valence_edge_in_r2scan_ev": 2.47}, {"charges": "−1/−2", "above_valence_edge_in_hse06_ev": 4.9, "below_conduction_edge_in_hse06_ev": 2.61, "above_valence_edge_in_r2scan_ev": 4.25}], "vertical_levels": [{"from_charge": "+1", "to_charge": "0", "above_valence_edge_in_hse06_ev": 1.49, "below_conduction_edge_in_hse06_ev": 6.02}, {"from_charge": "0", "to_charge": "+1", "above_valence_edge_in_hse06_ev": -0.12, "below_conduction_edge_in_hse06_ev": 7.64, "notes_on_hse06": ["Here it lies within the valence band."]}, {"from_charge": "0", "to_charge": "−1", "above_valence_edge_in_hse06_ev": 4.46, "below_conduction_edge_in_hse06_ev": 3.05}, {"from_charge": "−1", "to_charge": "0", "above_valence_edge_in_hse06_ev": 1.99, "below_conduction_edge_in_hse06_ev": 5.52}, {"from_charge": "−1", "to_charge": "−2", "above_valence_edge_in_hse06_ev": 6.79, "below_conduction_edge_in_hse06_ev": 0.73}, {"from_charge": "−2", "to_charge": "−1", "above_valence_edge_in_hse06_ev": 3.06, "below_conduction_edge_in_hse06_ev": 4.45}], "u_by_charge_in_hse06_ev": {"0": 2.48, "−1": 1.77}, "states_in_hse06": [{"charge": "+1", "unpaired_electrons": 1, "carriers": "on or beside the defect", "lowest_of_the_charges_tried_at_fermi_levels": "below 0.65 eV", "formation_energy_in_r2scan_ev": 10.33, "correction_included_in_hse06_ev": 0.53, "bonds_of_the_added_Pd": "O at 1.87, O at 1.87, O at 1.88, O at 1.91, O at 2.22, O at 2.41 Å", "atoms_with_most_spin": [{"atom": "Pd108", "spin": 0.33}, {"atom": "O72", "spin": 0.32, "from_the_added_atom_angstrom": 1.9, "bonds": "Si at 1.63, Pd at 1.87 Å"}, {"atom": "O17", "spin": 0.26, "from_the_added_atom_angstrom": 1.9, "bonds": "Si at 1.66, Pd at 1.88 Å"}], "other_minima": [{"uncorrected_energy_over_this_in_hse06_ev": 0.36, "unpaired_electrons": 1}, {"uncorrected_energy_over_this_in_hse06_ev": 0.37, "unpaired_electrons": 3}, {"uncorrected_energy_over_this_in_hse06_ev": 0.65, "unpaired_electrons": 3}], "unpaired_electrons_tried_in_either_method": [1, 3, 5], "starts": {"HSE06": 6, "r²SCAN": 19}, "largest_force_ev_per_angstrom": 0.027, "relaxed_positions_of_atoms_that_moved_over_0.15_angstrom": {"O1": [3.37, 2.02, 1.86], "O2": [4.95, 1.56, 11.58], "O3": [5.8, 9.83, 1.44], "O4": [7.13, 10.63, 3.55], "O5": [0.44, 2.94, 7.61], "O6": [8.09, 8.68, 2.06], "O7": [6.44, 3.55, 5.85], "O8": [9.27, 4.28, 11.57], "O10": [3.31, 9.14, 1.24], "O11": [8.28, 4.04, 4.04], "O12": [1.33, 4.95, 10.56], "O13": [7.46, 1.8, 7.53], "O14": [9.12, 6.63, 0.75], "O17": [3.53, 5.85, 9.1], "O19": [3.62, 5.17, 0.16], "O20": [8.17, 5.51, 6.27], "O21": [9.05, 11.3, 6.75], "O22": [2.62, 0.14, 0.15], "O23": [3.84, 6.63, 4.43], "O24": [1.43, 3.26, 3.27], "O25": [9.73, 1.69, 11.7], "O26": [3.87, -0.38, 2.78], "O27": [9.99, 4.38, 7.86], "O28": [2.25, 3.51, 5.75], "O29": [9.34, 2.34, 5.74], "O30": [2.88, 3.21, 8.34], "O31": [9.96, 1.75, 8.22], "O32": [2.79, 7.7, 7.39], "O33": [8.1, 6.14, 10.0], "O34": [1.57, 5.32, 7.47], "O35": [10.35, 9.08, 10.87], "O36": [11.54, 3.25, 1.08], "O37": [10.7, 6.02, 10.29], "O39": [5.71, 1.47, 2.95], "O40": [0.5, 8.85, 6.66], "O41": [3.02, 9.79, 10.19], "O42": [8.72, 11.14, 10.32], "O43": [2.47, 10.29, 7.63], "O44": [5.13, 5.76, 2.06], "O46": [3.71, 0.68, 8.98], "O47": [9.69, 8.99, 5.92], "O48": [8.32, 1.52, 3.46], "O49": [3.91, 4.18, 3.77], "O50": [10.69, 8.48, 1.82], "O51": [5.96, 4.12, 11.72], "O52": [2.84, 9.01, 5.27], "O53": [1.15, 7.19, 9.28], "O54": [0.55, 7.36, 11.79], "O55": [0.89, 9.72, 0.32], "O56": [4.95, 9.83, 8.32], "O57": [7.24, 9.42, 7.03], "O59": [6.2, 5.61, 4.38], "O60": [7.96, 11.24, 1.17], "O62": [6.49, 0.91, 5.32], "O63": [10.43, 6.85, 7.08], "O64": [10.58, 2.81, 3.45], "O65": [4.86, 1.97, 7.09], "O66": [3.38, 1.72, 4.34], "O67": [5.02, 3.06, 9.56], "O68": [4.8, 8.73, 3.54], "O69": [5.18, 8.18, 6.18], "O70": [9.38, 9.36, 8.51], "O72": [2.59, 2.79, 11.02], "Si73": [8.42, 0.85, 11.29], "Si74": [0.52, 6.39, 10.52], "Si75": [-0.01, 3.62, 2.66], "Si76": [5.92, 2.69, 10.95], "Si77": [4.43, 9.66, 2.29], "Si79": [5.88, 8.73, 7.54], "Si80": [11.48, 8.61, 0.42], "Si81": [8.96, 1.42, 7.02], "Si82": [6.32, 2.07, 6.43], "Si83": [3.56, 10.48, 8.82], "Si85": [9.04, 9.57, 10.07], "Si87": [10.8, 3.1, 8.46], "Si88": [3.39, 1.5, 0.35], "Si90": [2.1, 9.01, 6.71], "Si92": [4.76, 5.54, 3.64], "Si93": [2.47, 9.96, 0.11], "Si95": [10.97, 8.03, 6.09], "Si96": [4.12, 1.18, 3.02], "Si97": [6.93, 0.78, 3.77], "Si98": [7.29, 4.72, 5.14], "Si99": [9.17, 2.69, 4.17], "Si100": [9.29, 5.81, 11.06], "Si101": [2.71, 3.2, 4.25], "Si102": [2.24, 6.52, 8.3], "Si103": [4.14, 2.14, 8.48], "Si104": [9.31, 7.63, 2.0], "Si106": [9.75, 5.43, 6.66], "Si107": [1.75, 3.74, 7.23], "Pd108": [3.11, 4.39, 10.2]}}, {"charge": "0", "unpaired_electrons": 0, "carriers": "on or beside the defect", "lowest_of_the_charges_tried_at_fermi_levels": "above 0.65 eV and below 3.13 eV", "formation_energy_in_r2scan_ev": 10.57, "bonds_of_the_added_Pd": "O at 1.89, O at 1.91, O at 1.93, O at 1.94, O at 2.19, O at 2.40 Å", "other_minima": [{"uncorrected_energy_over_this_in_hse06_ev": 0.61, "unpaired_electrons": 2}], "unpaired_electrons_tried_in_either_method": [0, 2, 4], "starts": {"HSE06": 2, "r²SCAN": 21}, "largest_force_ev_per_angstrom": 0.02, "relaxed_positions_of_atoms_that_moved_over_0.15_angstrom": {"O1": [3.34, 2.0, 1.88], "O2": [4.96, 1.59, 11.65], "O3": [5.81, 9.83, 1.47], "O4": [7.14, 10.64, 3.57], "O5": [0.47, 3.0, 7.62], "O6": [8.11, 8.69, 2.08], "O7": [6.45, 3.54, 5.88], "O8": [9.27, 4.28, 11.57], "O10": [3.33, 9.1, 1.26], "O11": [8.27, 4.05, 4.06], "O12": [1.35, 4.95, 10.54], "O13": [7.51, 1.8, 7.55], "O14": [9.13, 6.63, 0.75], "O17": [3.58, 5.98, 9.18], "O19": [3.64, 5.11, 0.18], "O20": [8.17, 5.52, 6.28], "O21": [9.07, 11.29, 6.74], "O22": [2.68, 0.09, 0.22], "O23": [3.84, 6.62, 4.43], "O24": [1.42, 3.26, 3.28], "O25": [9.74, 1.69, 11.71], "O26": [3.87, -0.41, 2.82], "O27": [9.98, 4.36, 7.85], "O28": [2.25, 3.54, 5.74], "O29": [9.36, 2.33, 5.73], "O30": [2.93, 3.23, 8.31], "O31": [10.03, 1.74, 8.19], "O32": [2.8, 7.73, 7.42], "O33": [8.11, 6.15, 10.0], "O34": [1.64, 5.36, 7.47], "O35": [10.36, 9.09, 10.88], "O36": [11.54, 3.26, 1.08], "O37": [10.71, 6.01, 10.29], "O39": [5.69, 1.46, 2.98], "O40": [0.51, 8.87, 6.66], "O41": [3.03, 9.77, 10.2], "O42": [8.73, 11.15, 10.33], "O43": [2.47, 10.31, 7.64], "O44": [5.15, 5.77, 2.07], "O46": [3.72, 0.66, 9.0], "O47": [9.69, 8.97, 5.93], "O48": [8.3, 1.53, 3.46], "O49": [3.91, 4.18, 3.77], "O50": [10.71, 8.47, 1.82], "O51": [6.01, 4.14, 11.73], "O52": [2.85, 9.01, 5.28], "O53": [1.12, 7.2, 9.25], "O54": [0.55, 7.33, 11.78], "O55": [0.92, 9.69, 0.33], "O56": [4.95, 9.82, 8.32], "O57": [7.24, 9.42, 7.04], "O59": [6.18, 5.6, 4.41], "O60": [7.97, 11.24, 1.18], "O62": [6.51, 0.91, 5.35], "O63": [10.44, 6.84, 7.09], "O64": [10.57, 2.82, 3.43], "O65": [4.89, 1.94, 7.14], "O66": [3.37, 1.72, 4.35], "O67": [5.05, 3.05, 9.58], "O68": [4.82, 8.72, 3.56], "O69": [5.19, 8.17, 6.19], "O70": [9.38, 9.37, 8.52], "O72": [2.61, 2.68, 10.92], "Si73": [8.42, 0.85, 11.3], "Si74": [0.54, 6.36, 10.5], "Si75": [-0.01, 3.63, 2.66], "Si76": [5.91, 2.7, 10.99], "Si77": [4.44, 9.64, 2.31], "Si79": [5.88, 8.72, 7.55], "Si80": [11.51, 8.58, 0.41], "Si81": [8.99, 1.41, 7.01], "Si82": [6.34, 2.06, 6.47], "Si83": [3.56, 10.47, 8.84], "Si85": [9.04, 9.57, 10.08], "Si87": [10.83, 3.11, 8.45], "Si88": [3.36, 1.53, 0.34], "Si90": [2.11, 9.02, 6.73], "Si91": [7.29, 10.07, 2.06], "Si92": [4.76, 5.54, 3.64], "Si93": [2.5, 9.94, 0.13], "Si95": [10.98, 8.02, 6.1], "Si96": [4.1, 1.16, 3.02], "Si97": [6.92, 0.78, 3.79], "Si98": [7.28, 4.71, 5.16], "Si99": [9.16, 2.7, 4.16], "Si100": [9.3, 5.82, 11.05], "Si101": [2.71, 3.2, 4.25], "Si102": [2.32, 6.55, 8.37], "Si103": [4.14, 2.13, 8.53], "Si107": [1.79, 3.79, 7.23], "Pd108": [3.13, 4.38, 10.17]}}, {"charge": "−1", "unpaired_electrons": 1, "carriers": "on or beside the defect", "lowest_of_the_charges_tried_at_fermi_levels": "above 3.13 eV and below 4.90 eV", "formation_energy_in_r2scan_ev": 13.05, "correction_included_in_hse06_ev": 0.3, "bonds_of_the_added_Pd": "O at 1.94, O at 1.94, O at 1.95, O at 2.07, O at 2.29 Å", "atoms_with_most_spin": [{"atom": "Pd108", "spin": 0.62}, {"atom": "O12", "spin": 0.22, "from_the_added_atom_angstrom": 2.1, "bonds": "Si at 1.57, Pd at 2.07 Å"}], "other_minima": [{"uncorrected_energy_over_this_in_hse06_ev": 0.69, "unpaired_electrons": 3}], "unpaired_electrons_tried_in_either_method": [1, 3], "starts": {"HSE06": 3, "r²SCAN": 27}, "largest_force_ev_per_angstrom": 0.015, "relaxed_positions_of_atoms_that_moved_over_0.15_angstrom": {"O1": [3.33, 2.03, 1.86], "O2": [4.96, 1.6, 11.65], "O3": [5.79, 9.88, 1.47], "O4": [7.14, 10.65, 3.57], "O5": [0.6, 2.96, 7.68], "O6": [8.03, 8.64, 2.13], "O7": [6.46, 3.54, 5.97], "O8": [9.32, 4.3, 11.55], "O9": [11.06, 3.11, 10.01], "O10": [3.31, 9.15, 1.25], "O11": [8.23, 4.04, 4.09], "O12": [1.11, 5.02, 10.51], "O13": [7.58, 1.77, 7.54], "O14": [9.04, 6.61, 0.76], "O17": [3.51, 6.15, 9.27], "O18": [7.38, 1.98, 10.93], "O19": [3.6, 5.18, 0.29], "O20": [8.21, 5.49, 6.32], "O21": [9.1, 11.26, 6.71], "O22": [2.66, 0.14, 0.22], "O23": [3.85, 6.65, 4.42], "O24": [1.42, 3.29, 3.29], "O25": [9.79, 1.67, 11.75], "O26": [3.85, -0.36, 2.81], "O28": [2.25, 3.59, 5.74], "O29": [9.38, 2.29, 5.68], "O30": [3.1, 3.28, 8.25], "O31": [10.13, 1.69, 8.1], "O32": [2.72, 7.75, 7.4], "O34": [1.67, 5.37, 7.51], "O35": [10.3, 9.2, 10.9], "O36": [11.57, 3.25, 1.08], "O37": [10.51, 6.19, 10.18], "O39": [5.69, 1.48, 2.98], "O40": [0.45, 8.93, 6.6], "O41": [2.94, 9.81, 10.2], "O42": [8.67, 11.18, 10.31], "O43": [2.41, 10.34, 7.62], "O44": [5.28, 5.76, 2.12], "O46": [3.66, 0.68, 8.98], "O48": [8.31, 1.56, 3.39], "O49": [3.93, 4.2, 3.78], "O50": [10.63, 8.48, 1.82], "O51": [5.96, 4.16, 11.69], "O52": [2.81, 9.03, 5.26], "O53": [0.99, 7.27, 9.2], "O54": [0.43, 7.37, 11.74], "O55": [0.88, 9.73, 0.4], "O59": [6.18, 5.61, 4.52], "O60": [8.06, 11.16, 1.2], "O62": [6.59, 0.94, 5.32], "O63": [10.48, 6.82, 7.08], "O64": [10.56, 2.87, 3.4], "O65": [4.93, 1.8, 7.1], "O66": [3.37, 1.75, 4.34], "O67": [5.32, 2.84, 9.47], "O68": [4.79, 8.77, 3.56], "O70": [9.33, 9.37, 8.53], "O72": [2.65, 2.73, 10.87], "Si73": [8.45, 0.85, 11.35], "Si76": [5.93, 2.69, 10.98], "Si77": [4.42, 9.69, 2.3], "Si80": [11.44, 8.63, 0.42], "Si81": [9.05, 1.38, 6.97], "Si82": [6.38, 2.03, 6.49], "Si84": [10.46, 3.13, 11.5], "Si87": [10.92, 3.06, 8.43], "Si88": [3.35, 1.58, 0.31], "Si90": [2.06, 9.04, 6.71], "Si91": [7.28, 10.05, 2.07], "Si93": [2.45, 9.99, 0.14], "Si95": [10.96, 8.02, 6.09], "Si96": [4.09, 1.21, 3.0], "Si97": [6.93, 0.81, 3.76], "Si98": [7.29, 4.7, 5.23], "Si99": [9.16, 2.71, 4.13], "Si100": [9.21, 5.83, 11.03], "Si101": [2.72, 3.24, 4.25], "Si102": [2.25, 6.61, 8.42], "Si103": [4.23, 2.12, 8.51], "Si104": [9.26, 7.61, 2.0], "Si107": [1.89, 3.81, 7.27], "Pd108": [3.09, 4.5, 10.2]}}, {"charge": "−2", "unpaired_electrons": 0, "carriers": "on or beside the defect", "lowest_of_the_charges_tried_at_fermi_levels": "above 4.90 eV", "formation_energy_in_r2scan_ev": 17.3, "correction_included_in_hse06_ev": 1.34, "bonds_of_the_added_Pd": "O at 1.96, O at 1.96, O at 1.98, O at 2.16 Å", "other_minima": [{"uncorrected_energy_over_this_in_hse06_ev": 0.68, "unpaired_electrons": 2}], "unpaired_electrons_tried_in_either_method": [0, 2], "starts": {"HSE06": 2, "r²SCAN": 23}, "largest_force_ev_per_angstrom": 0.027, "relaxed_positions_of_atoms_that_moved_over_0.15_angstrom": {"O1": [3.29, 1.98, 1.89], "O2": [4.91, 1.66, 11.64], "O3": [5.85, 9.91, 1.48], "O4": [7.2, 10.67, 3.55], "O5": [0.61, 2.81, 7.46], "O6": [8.03, 8.64, 2.14], "O7": [6.46, 3.51, 5.97], "O8": [9.45, 4.34, 11.43], "O9": [11.3, 2.97, 9.87], "O10": [3.38, 9.11, 1.26], "O11": [8.25, 4.03, 4.09], "O12": [0.23, 4.78, 11.28], "O13": [7.52, 1.68, 7.55], "O14": [9.02, 6.62, 0.77], "O17": [3.77, 5.9, 9.05], "O18": [7.39, 1.99, 11.04], "O19": [3.55, 5.19, 0.18], "O20": [8.22, 5.44, 6.34], "O21": [9.06, 11.2, 6.65], "O22": [2.71, 0.08, 0.23], "O23": [3.86, 6.58, 4.38], "O24": [1.48, 3.27, 3.44], "O25": [9.92, 1.84, 11.57], "O26": [3.89, -0.41, 2.83], "O28": [2.51, 3.56, 5.8], "O29": [9.28, 2.28, 5.72], "O30": [3.08, 3.13, 8.33], "O31": [10.12, 1.59, 8.06], "O32": [2.57, 7.66, 7.59], "O34": [1.64, 5.23, 7.55], "O35": [10.32, 9.27, 10.92], "O36": [11.6, 2.92, 1.29], "O37": [10.4, 6.46, 10.11], "O39": [5.72, 1.46, 2.91], "O40": [0.42, 8.88, 6.64], "O41": [2.95, 9.74, 10.22], "O42": [8.68, 11.23, 10.32], "O44": [5.25, 5.74, 2.07], "O46": [3.7, 0.6, 8.99], "O48": [8.33, 1.57, 3.37], "O49": [4.02, 4.13, 3.74], "O50": [10.59, 8.54, 1.85], "O51": [5.94, 4.19, 11.62], "O52": [2.78, 8.87, 5.35], "O53": [1.22, 6.72, 9.58], "O54": [0.35, 7.37, 11.85], "O55": [0.92, 9.69, 0.44], "O56": [4.88, 9.78, 8.31], "O57": [7.17, 9.41, 7.02], "O59": [6.21, 5.59, 4.48], "O60": [8.2, 11.2, 1.2], "O62": [6.58, 0.94, 5.28], "O63": [10.49, 6.75, 7.1], "O64": [10.64, 2.81, 3.61], "O65": [4.9, 1.75, 7.05], "O66": [3.46, 1.69, 4.36], "O67": [5.45, 2.69, 9.4], "O68": [4.8, 8.74, 3.59], "O69": [5.12, 8.1, 6.22], "O70": [9.3, 9.39, 8.54], "O72": [2.5, 2.71, 10.96], "Si73": [8.61, 0.97, 11.35], "Si74": [0.18, 6.24, 10.7], "Si75": [0.06, 3.54, 2.74], "Si76": [5.95, 2.69, 10.97], "Si77": [4.48, 9.66, 2.31], "Si79": [5.82, 8.69, 7.56], "Si80": [11.42, 8.65, 0.45], "Si81": [8.99, 1.31, 6.98], "Si82": [6.36, 1.99, 6.47], "Si83": [3.49, 10.43, 8.85], "Si84": [10.84, 3.39, 11.41], "Si87": [10.98, 2.94, 8.34], "Si88": [3.3, 1.58, 0.32], "Si90": [2.02, 8.93, 6.79], "Si91": [7.37, 10.1, 2.03], "Si93": [2.49, 9.94, 0.17], "Si94": [4.15, 8.08, 4.92], "Si96": [4.12, 1.16, 2.99], "Si97": [6.96, 0.82, 3.72], "Si98": [7.3, 4.68, 5.23], "Si99": [9.17, 2.69, 4.17], "Si100": [9.19, 5.86, 11.0], "Si101": [2.83, 3.19, 4.29], "Si102": [2.36, 6.35, 8.51], "Si103": [4.28, 2.02, 8.51], "Si104": [9.26, 7.61, 2.01], "Si105": [5.09, 5.39, 0.45], "Si107": [1.94, 3.68, 7.27], "Pd108": [3.19, 4.33, 10.11]}}], "notes_on_the_results": {"warnings": ["HSE06 often shares a hole between two O in silica, as at five of our six sites of Al there, where spin resonance finds it on one."]}}